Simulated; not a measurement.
{"formula": "Bi2Se2S", "space_group": "R3m", "property": "self-trapping of a carrier as a small polaron", "of": {"carrier": "electron"}, "method": {"name": "r²SCAN+rVV10 supercell at one k-point, searched from several distortions in PBEsol, with the carrier's self-interaction avoided by taking its energy from an orbital of the distorted, neutral cell and its forces from a run with a twentieth of it", "program": "VASP 6.6.1, with our DFT code for the permittivities", "known_error": "In 34 cases in oxides and halides, of which only three were free holes, it agreed with measurement on whether a carrier traps itself."}, "notes": ["A starting distortion around a single atom was calculated for Bi, and for no other element.", "Only a few of the crystal's bonds and sites were distorted, so a trap elsewhere isn't ruled out.", "The values leave out spin–orbit coupling.", "The remaining notes are on the crystal's structure and ground state.", "The ground state's two gaps alone don't show whether spin–orbit coupling has inverted the bands.", "Without spin–orbit coupling, the gap in r²SCAN+rVV10 of a compound of Pb, Bi or Po can be far wider than the real one, as it is in PbTe and Bi₂Te₃.", "With spin–orbit coupling a gap in r²SCAN+rVV10 is usually too narrow, unless the bands are inverted, so it needn't be nearer the real one than the gap without."], "structure": {"cell": {"a": 4.104, "c": 28.899}, "sites": [["Bi", "3a", 0, 0, 0], ["Bi", "3a", 0, 0, 0.1981], ["Se", "3a", 0, 0, 0.3876], ["Se", "3a", 0, 0, 0.5985], ["S", "3a", 0, 0, 0.8168]], "relaxed_in": "r²SCAN+rVV10", "starting_structure": "a calculated one from the Open Quantum Materials Database"}, "values": {"trapping_energy_eV": 0.0}, "ground_state": {"method": "r²SCAN+rVV10", "program": "our DFT code", "energy_above_hull_meV_per_atom": 23, "magnetic_order": "none"}, "notes_on_the_results": {"notes": ["The supercell has 50 atoms, and its images lie 10.9 Å apart. In that cell, at one mean-value k-point, away from Γ, VASP relaxed four starting distortions with PBEsol, in which none bound the electron, and then the likeliest of them with r²SCAN+rVV10. In r²SCAN+rVV10, at that k-point, the undistorted cell's lowest empty orbital is 66% on Bi, 27% on Se and 7% on S, counting only what lies within spheres about the atoms, which would miss much of it if it is s-like.", "No self-trapped electron was found. From the likeliest starting structure it spread too far to count as localised in both functionals, even when the forces that it exerts on the atoms were artificially increased. So the trapping energy is given as 0. A large polaron, wider than the cell, isn't ruled out.", "The remaining notes are on the crystal's structure and ground state.", "The crystal lies 23 meV per atom above another structure of this formula, one built by analogy with a form of Bi₂Te₂S, in space group R-3m."]}, "run_times": {"this_property": ["Our DFT code, r²SCAN single point, 2 runs (5 atoms): 7 s (100 k-points) and 9 s (338 k-points) on 4 vCPUs (AMD EPYC).", "Our DFT code, r²SCAN single point with band energies, 2 runs (5 atoms, 200 k-points): 10 s (bands at 7 k-points) and 19 s (bands at 104 k-points) on 4 vCPUs (AMD EPYC).", "Our DFT code, r²SCAN DFPT Γ-point phonons, permittivity and Born charges with their ground state (5 atoms, 200 k-points, 675-point k-mesh for the density and further k-points of its own for the field's response): 69 s on 16 vCPUs (AMD EPYC)."]}}